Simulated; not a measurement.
{"formula": "PmSmO2Cl2", "space_group": "P4mm", "property": "orbital make-up of the electronic states", "method": {"name": "r²SCAN, with Löwdin's projections of the states", "program": "our DFT code", "known_error": "In our tests on 61 crystals, our DFT code and VASP agreed within 0.05 eV on a centre and 1 point on a share nine times in ten, but another choice of orbitals often changes a share by 10 to 60% of itself, and typically moves a centre by 0.1 eV, or by 0.3 for an early metal's d and 0.7 for a metal's p."}, "notes": ["Our DFT code projects the states on free atoms' orbitals, made orthogonal by Löwdin's method, and our own script averages over energy, so counts and shares are approximate.", "A shell's centre is the mean energy of the middle 80% of its filled states, over all its element's atoms, and its marks are the means around their 10% and 90% points. Its count includes its share of the bonds, so a formally empty shell has one too.", "What a shell has below the lowest energy that is counted, as in the 2s bands of N, O and F, is left out, so its count can be short.", "Energies are from the valence-band top, and states are counted down to −12 eV. A shell may have gaps between its marks, so its centre is a mean and needn't be a level. Weight in a distant band can pull a mark far out, and the centre too.", "The shares of the highest filled and the lowest empty state are means over any states that are degenerate with them. Those within 0.3 eV can differ, since a flatter band nearby can outweigh that state.", "The rest of the states lies in shells that aren't named, such as most elements' outer s, or in no orbital, as between the atoms. Most metals' empty p shells aren't projected on, so their neighbours' counts and shares take in part of that weight.", "The d shells of Pm and Sm are wide enough to take in part of the neighbours' states, so their weight in the filled states can be too high.", "The remaining notes are on the crystal's structure and ground state.", "Pm and Sm are calculated as trivalent, with their 4f electrons held in the core, so those moments and levels are left out. Their PAW files are pslibrary's, regenerated with an added f projector that was set by agreement with VASP.", "Sm's empty 4f level may really lie below the conduction band, and narrow the gap.", "The gap in r²SCAN is usually too narrow, unless a real 4f level lies inside it."], "values": {"filled_shells": {"Pm 5d": {"electrons_per_atom": 1.3, "centre_eV": -2.06, "lower_mark_eV": -3.3, "upper_mark_eV": -0.7}, "Sm 5d": {"electrons_per_atom": 1.2, "centre_eV": -2.06, "lower_mark_eV": -3.3, "upper_mark_eV": -0.8}, "O 2p": {"electrons_per_atom": 4.8, "centre_eV": -1.24, "lower_mark_eV": -2.6, "upper_mark_eV": -0.2}, "Cl 3p": {"electrons_per_atom": 5.5, "centre_eV": -1.98, "lower_mark_eV": -3.3, "upper_mark_eV": -0.6}}, "shares_within_0.3_eV_of_the_valence_band_top_percent": {"O 2p": 78, "Cl 3p": 16, "Pm 5d": 2, "Sm 5d": 2, "the rest": 3}, "shares_within_0.3_eV_of_the_conduction_band_bottom_percent": {"Pm 5d": 37, "Sm 5d": 33, "O 2p": 1, "the rest": 29}, "shares_of_the_highest_filled_state_percent": {"O 2p": 65, "Cl 3p": 29, "Pm 5d": 2, "Sm 5d": 2, "the rest": 2}, "shares_of_the_lowest_empty_state_percent": {"Pm 5d": 37, "Sm 5d": 33, "the rest": 30}}, "structure": {"cell": {"a": 4, "c": 6.759}, "sites": [["Pm", "1a", 0, 0, 0], ["Sm", "1b", 0.5, 0.5, 0.3448], ["O", "2c", 0.5, 0, 0.1745], ["Cl", "1a", 0, 0, 0.5442], ["Cl", "1b", 0.5, 0.5, 0.8011]], "relaxed_in": "r²SCAN", "starting_structure": "a calculated one from the Open Quantum Materials Database"}, "ground_state": {"method": "r²SCAN", "program": "our DFT code", "energy_above_hull_meV_per_atom": 0, "magnetic_order_without_4f_moments": "none"}, "run_times": {"this_property": ["Our DFT code, r²SCAN single point with density of states (6 atoms, 144 k-points, 1,568-point k-mesh for the density of states): 22 s on 4 vCPUs (Intel Xeon)."]}}